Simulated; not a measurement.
{"formula": "Cs2LaAcO4", "space_group": "P2/m", "property": "refractive index and optical absorption", "method": {"name": "r²SCAN by independent particles, moved to HSE06's gap, without excitons, local fields, phonons or spin–orbit coupling", "program": "dft", "known_error": "In our tests on 54 crystals with direct gaps over 1.2 eV, it missed the refractive index measured below the gap by 3% on average, while Abbe numbers were about a quarter too high, and absorption near the edge was often only half the measured."}, "notes": ["r²SCAN misplaces the f levels of La, so the transitions from or to them are unreliable.", "The onsets share the error of HSE06's gap. In our tests on 150 semiconductors to which it gave 1 to 4 eV, HSE06 missed the measured gap by 0.3 eV on average, and was up to about 1 eV too narrow in ionic ones.", "Coordinates of k are in the reciprocal axes of the conventional cell.", "The remaining notes are on the crystal's structure and ground state.", "The gap in r²SCAN is typically 20 to 30% too narrow, by our tests.", "With spin–orbit coupling a gap in r²SCAN is usually too narrow, so it needn't be nearer the real one than the gap without."], "caution": "Some of these results are doubtful; see the notes after them.", "values": {"refractive_index_at_long_wavelengths": 1.9, "electronic_permittivity": 3.61, "refractive_index_at_589_nm": 1.94, "refractive_index_at_589_nm_by_polarisation": {"perpendicular to the ab plane": 1.9, "along b": 1.95, "along a": 1.96}, "birefringence_at_long_wavelengths": 0.053, "birefringence_at_589_nm": 0.058, "abbe_number": 34, "onset_of_direct_absorption_at_1_per_μm_eV": 4.11, "onset_above_band_gap_eV": 0.44, "onset_of_direct_absorption_at_10_per_μm_eV": 5.58, "direct_absorption_at_589_nm_per_μm": 0, "efficiency_of_an_ideal_solar_cell_0.5_μm_thick_by_direct_absorption_percent": 0.1}, "structure": {"cell": {"a": 6.643, "b": 3.836, "c": 7.27, "beta": 107.74}, "sites": [["Cs", "1a", 0, 0, 0], ["Cs", "1e", 0.5, 0.5, 0], ["La", "1f", 0, 0.5, 0.5], ["Ac", "1g", 0.5, 0, 0.5], ["O", "2m", 0.2178, 0, 0.6721], ["O", "2n", 0.2681, 0.5, 0.3264]], "relaxed_in": "r²SCAN", "starting_structure": "a calculated one from the Alexandria database"}, "ground_state": {"method": "r²SCAN", "program": "dft", "energy_above_hull_meV_per_atom": 8, "magnetic_order": "none"}, "notes_on_the_results": {"notes": ["Every transition is moved up by 0.91 eV, which makes the least direct gap 3.68 eV, as in HSE06. That is also its band gap.", "The transition across r²SCAN's least direct gap, at the zone-boundary point k = (0.5, 0.5, −0.5), is weak: its Kane energy 2|p|²/m is 0.05 eV, as a mean over polarisations. That is summed over the 2 transitions within about 0.03 eV of the lowest. The first transition at that point whose mean Kane energy is 1 eV or more lies 2.95 eV higher.", "Direct absorption that is under 1 per μm, but can still matter in a thick piece, begins at the least direct gap of 3.68 eV.", "Some polarisation reaches 1 per μm at 4.04 eV, and at 4.19 eV all of them do, a spread of 0.15 eV. The first polarisation lies along b and the last nearly perpendicular to the ab plane, 90° apart.", "Up to 11 eV, the mean ε₂, smoothed by 0.1 eV, has a peak of 4.7 at 8.0 eV.", "Spin–orbit coupling, which is left out, narrows the least direct gap by 0.28 eV, and may move the onsets by as much."]}, "run_times": {"this_property": ["HSE06 single point with band energies (8 atoms, 54 k-points, bands at 5 k-points): 45 s on 16 vCPUs (Intel Xeon).", "r²SCAN single point with independent-particle optics, 2 runs (8 atoms, 100 k-points): 26 s (1 k-point for the optics, 40 empty bands) and 8.6 min (58 empty bands, k·p interpolation between the k-points) on 4 vCPUs (Intel Xeon).", "Together these used 48 vCPU-minutes."]}}